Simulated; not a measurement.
{"title": "Electromigration: the electrons' wind on Si as it jumps into a vacancy of TaSi2", "method": "Plane-wave PAW DFT, at 570 eV with a Fermi–Dirac smearing of 0.1 eV and no spin–orbit coupling, in a cell of 162 sites at the cold lattice. r²SCAN relaxed this named jump's ends, from shaken starts, and its path, by a nudged elastic band of five images that also tried three routes to the side, and searched its start and top for lower electronic states. Other routes through the crystal weren't searched here. On a spline through that band, and with no further relaxation, 9 images (half of them by symmetry) gave self-consistent Hamiltonians on 4×4×4 k-points, which the program projected on s, p and d orbitals on 2×2×2. The highest energy is that of a parabola through the top three. The wind is from our own script, and not from that program. It sets each Hamiltonian into the infinite crystal, solves for the scattered waves at the Fermi level (broadened by 0.06 eV) to all orders, fills them as a current would with one relaxation time for all, and sums their work on the atom and its yielding neighbours. Between images it interpolates the Hamiltonians by a cubic, and takes more points of that wherever the force peaks. PBEsol, RPBE and LAK take the same path, scaled to each one's own volume of the crystal, and start from the same spin state. This is a jump in the bulk, whereas atoms in a thin line mostly move along its boundaries and faces. LAK's energies aren't given.", "our tests": "From cells of 64 sites to ones of 108 or 125, r²SCAN's K changed by 1 to 11% for the own atoms of Al, Cu and Mo, by 9 µΩ·cm (over half of a value near zero) for Rh's, and by 40% for Ni in NiAl. From about 100 sites to twice as many, it changed by 7% for that jump and by 4% for one of Al in CuAl2. Twice as many images changed it by 2% or less for Mn in Cu and Nb in Al3Nb, by 3 and 12 µΩ·cm (17% and nearly all, of values near zero) for Ir in IrAl and Rh in RhSi, and by 6 to 48% for Co in Cu, Rh, Ir, W and Co2Si, whose electronic state seems to switch on the way. A band of 11 images changed it by at most 5% in five crooked jumps, and twice the broadening raised Mo's by 11%. On unrelaxed jumps in PBEsol, a rough second route through the program's own linear response gave the force at the top within about 15% in Cu and Al and 35% in Mo. The single relaxation time is untested, and matters most where electrons and holes nearly cancel.", "lab check": "This method missed its lab check. Against 14 firmly measured effective charges times resistivities, nearly all in noble or simple metals, the main method had the wrong sign in 1 (sodium, whose cold cell distorted), and erred by a factor of 1.7 on average, with a wrong sign counted as tenfold. Against 14 less certain ones it had the wrong sign in 4, and the factor was 3.3. In transition metals its sign was wrong in 3 of 4. Most measurements include the direct force, and laboratories differ severalfold. We found none for Ru, Mo, Rh, Ir, W or a compound.", "host": {"formula": "TaSi2", "structure": "C40", "space group": "P6_222 (180)", "a, b and c in r²SCAN, Å": [4.776, 4.776, 6.56]}, "jump": {"sites": "from the Si site to another", "length, Å": 2.55, "in units of a, b and c": [0.32, 0.16, 0.33], "its path, in r²SCAN": "With its copies this jump leads only along chains. By itself it then carries matter only that way, so K along the jump needn't be that of the drift."}, "result": {"about": "K is the current's work over the whole jump, divided by the jump's length, the charge e and the current density. It's negative where the atom is pushed along the electrons' flow, towards the anode, and K over the metal's resistivity is the wind's part of this jump's effective charge Z*. The field's direct force isn't in it. An element's measured Z* combines all the jumps that carry it through the crystal, and a solute's also has the flow of vacancies around it.", "the wind's coefficient K, in µΩ·cm, for a current along the jump": {"r²SCAN": -84, "PBEsol": -79, "RPBE": -84, "LAK": -83}, "K with the Fermi level 0.05 eV lower and higher, in r²SCAN": [-82, -87], "direction": "As calculated, with the current along the jump, the wind pushes it along the electrons' flow in each method, and their range is 6% of their mean. K's real sign may be the opposite, since this method often had the wrong sign against the few, uncertain measurements in transition metals.", "K for other currents, over the jump's length in their direction, in r²SCAN": {"along c": -52, "across c": -170}, "the size of its mean force at 10 MA/cm², in r²SCAN, eV/µm": 0.084, "the highest energy over the start, with no current, eV": {"r²SCAN": 0.91, "PBEsol": 0.88, "RPBE": 0.8}, "rates": {"about": "The common logarithm of (kT/h) exp(−E/kT), per second, for this jump once the vacancy is there, with the highest energy as E. The prefactor is assumed, so it may be a power of ten or two off. In our tests, larger cells changed such barriers by up to 7%, or by up to about 2.5 powers of ten at 105 °C.", "105 °C": {"r²SCAN": 0.8, "PBEsol": 1.2, "RPBE": 2.2}, "400 °C": {"r²SCAN": 6.3, "PBEsol": 6.6, "RPBE": 7.2}}}, "along the path, in r²SCAN": {"the atom's progress along the jump at each image, Å": [0.1, 0.38, 0.67, 0.97, 1.28, 1.58, 1.88, 2.17, 2.45], "energy at each image, eV": [0.0, 0.17, 0.52, 0.81, 0.91, 0.81, 0.52, 0.17, 0.0], "K in each stretch between images, µΩ·cm": [-68, -78, -97, -117, -117, -98, -78, -68], "its nearest atoms in r²SCAN, Å": {"at the start": ["1 Si at 2.56", "1 Ta at 2.59", "1 Si at 2.60", "1 Ta at 2.66", "1 Ta at 2.68", "1 Si at 2.74", "1 Ta at 2.77", "1 Ta at 2.85", "1 Si at 2.87", "1 Si at 3.04"], "at the top": ["2 Ta at 2.45", "2 Si at 2.47", "2 Si at 2.85"]}, "the whole defect's resistivity, µΩ·cm per at.%": {"by our script, with Ziman's formula, along the jump": {"at the start": 38.8, "at the middle image": 39.8}, "at the start, as a mean over directions": {"by that formula": 46.0, "by the program's own solver, in r²SCAN": 47.0}}}, "series": ["The electrons' wind on the host atoms in conductors for wiring"], "structures, in r²SCAN": {"crystal": {"primitive vectors, Å": [[4.7755, 0.0, 0.0], [-2.3878, 4.1357, 0.0], [0.0, 0.0, 6.5604]], "atoms, Å": ["Ta -1.1939 2.0679 1.0934", "Ta 1.1939 2.0679 5.467", "Ta 2.3878 0 3.2802", "Si 2.3878 2.8239 3.2802", "Si -1.2517 3.4798 5.467", "Si 1.2517 3.4798 1.0934", "Si 0 1.3119 3.2802", "Si 3.6394 0.6559 5.467", "Si 1.1361 0.6559 1.0934"], "supercell, in primitive vectors": [[0, 0, -2], [0, -3, 0], [-3, -3, 0]]}, "the jump's two sites, Å": [[2.3878, 2.8239, 3.2802], [3.5239, 3.4798, 5.467]], "the atom and its nearest at the start, from its first site": ["Si 0.054 0.023 0.08", "Si 0.02 2.586 0.039", "Ta -1.222 -0.785 2.186", "Si -1.118 0.641 -2.153", "Ta 1.191 -0.759 -2.197", "Ta 2.392 1.331 -0.043", "Si 2.368 -1.444 0.023", "Ta -2.394 1.318 0.001", "Ta 0.002 -2.826 -0.002", "Si -2.376 -1.501 -0.013", "Si -1.053 1.92 2.187", "Si 1.239 -2.022 2.172", "Si 1.128 1.966 -2.192", "Si -1.247 -2.167 -2.186", "Ta 1.205 3.419 2.188", "Ta -1.194 3.377 -2.179", "Ta 3.645 -0.792 2.187", "Si 3.631 0.652 -2.188", "Si -1.234 -3.479 2.19", "Si -3.625 0.658 2.192"], "the atom and its nearest at the top, from its first site": ["Si 0.48 0.481 1.094", "Ta 2.448 1.359 -0.069", "Ta -1.264 -0.785 2.255", "Si 0.011 2.627 -0.034", "Si -1.145 1.96 2.22", "Si 2.305 -1.422 0.01", "Si 1.215 -2.051 2.177", "Ta 1.197 3.383 2.183", "Ta -2.392 1.312 0.003", "Ta 3.635 -0.794 2.182", "Ta 0.006 -2.889 0.004", "Si 3.563 1.919 2.19", "Si -2.308 -1.47 -0.004", "Si -1.096 0.622 -2.128", "Si 1.144 1.917 4.317", "Ta 1.173 -0.768 4.412", "Ta 1.214 -0.744 -2.225", "Si 1.12 1.949 -2.185", "Si -1.112 0.66 4.372", "Si 2.394 4.135 -0.007", "Si -3.642 0.651 2.194"]}, "run_times": ["r²SCAN relaxation of the perfect crystal (9 atoms): 12 s on 8 vCPUs (AMD EPYC).", "r²SCAN relaxations and nudged elastic band in the DFT code, in which at least one calculation stopped for want of memory (161 atoms): 3,387 s on 16 vCPUs (AMD EPYC).", "r²SCAN relaxations and nudged elastic band in the DFT code (161 atoms): 215 s on one H200.", "r²SCAN single points along a jump, with their models in local orbitals, in the DFT code (161 atoms): 3,599 s on 32 vCPUs (Intel Xeon).", "PBEsol stresses of the perfect crystal, for its volume, in the DFT code (9 atoms): 28 s on 8 vCPUs (AMD EPYC).", "PBEsol single points along a jump, with their models in local orbitals, in the DFT code (161 atoms): 2,205 s on 32 vCPUs (AMD EPYC).", "RPBE stresses of the perfect crystal, for its volume, in the DFT code (9 atoms): 27 s on 8 vCPUs (AMD EPYC).", "RPBE single points along a jump, with their models in local orbitals, in the DFT code (161 atoms): 6,110 s on 32 vCPUs (AMD EPYC 9755).", "LAK stresses of the perfect crystal, for its volume, in the DFT code (9 atoms): 35 s on 8 vCPUs (AMD EPYC).", "LAK single points along a jump, with their models in local orbitals, in the DFT code (161 atoms): 2,572 s on 32 vCPUs (AMD EPYC).", "r²SCAN residual resistivity in the DFT code (161 atoms): 724 s on 16 vCPUs (AMD EPYC)."]}